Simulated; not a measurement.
{"formula": "InSb", "space_group": "F-43m", "property": "the gap and the moments in a hybrid functional", "method": {"name": "a hybrid functional, starting from the crystal as relaxed in r²SCAN+rVV10", "program": "dft", "settings": {"hybrid": "B3LYP"}, "run_in": "B3LYP", "as_run": ["The DFT code calculated the crystal as relaxed in r²SCAN+rVV10, with no atom moved, in B3LYP, which has 20% exact exchange at every range, with parameters fitted to molecules."], "in_general": "Bands and any moments are made self-consistent in the hybrid from the ground state's magnetic order, with atoms held and without spin–orbit coupling. The less a crystal screens, the more exact exchange it needs. In our tests against 125 nonmagnetic solids' measured gaps, HSE06 was mostly nearer where PBE0 gave under 5 eV, which averaged 0.5 too wide. PBE0 was nearer above. Beyond 6.5 eV both fell short. The DFT code gives the levels and the moments, and our own scripts find the band edges among them."}, "notes": ["The DFT code calculated the crystal as relaxed in r²SCAN+rVV10, with no atom moved, in B3LYP, which has 20% exact exchange at every range, with parameters fitted to molecules."], "structure": {"cell": {"a": 6.522}, "sites": [["In", "4a", 0, 0, 0], ["Sb", "4c", 0.25, 0.25, 0.25]], "relaxed_in": "r²SCAN+rVV10", "starting_structure": "a measured one from the Crystallography Open Database"}, "values": {"band_gap_by_B3LYP_in_eV": 0.44}, "notes_on_the_results": {"notes": ["Band gap (B3LYP): 0.44 eV, direct, at Γ. r²SCAN+rVV10's own gap is 0.11 eV, and direct."]}, "run_times": {"this_calculation": ["B3LYP single point (2 atoms, 6×6×6 k-mesh): 27 s on 16 vCPUs (Intel Xeon).", "B3LYP single point with band energies (2 atoms, 6×6×6 k-mesh, bands at 2 k-points): 11 s on 16 vCPUs (Intel Xeon).", "Together these used 10 vCPU-minutes."]}}